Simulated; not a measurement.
{"formula": "Tl2CdGeTe4", "space_group": "I-42m", "property": "Seebeck coefficient against doping and temperature", "of": {"carriers": "electrons"}, "method": {"name": "Boltzmann equation at a constant relaxation time, on HSE06's bands with spin–orbit coupling, as our own script fitted them to its levels and r²SCAN's", "program": "The DFT code and BoltzTraP2 26.3.1", "known_error": "In our tests on 16 doped crystals with gaps under 1 eV in r²SCAN, it missed 66 measured coefficients by 20 μV/K in the median, and nine in ten by under 70."}, "notes": ["BoltzTraP2 interpolated the bands from 174 k-points that symmetry leaves distinct, and misses further points near the edges by about 1 meV.", "Each mass is that of one parabolic band with as many electrons and the same conductivity or Seebeck coefficient. Those are of the electrons alone, and count the undoped crystal's own among them.", "The values without an axis are for grains of all orientations side by side.", "While one sign of carrier conducts, the coefficient depends on how the relaxation time changes with energy, and not on its length. The second set of values has scattering in proportion to the density of states, which in doped crystals missed measurements by more, nearly always falling short, and sometimes had the wrong sign.", "The highest power factor is sought among the dopings of 10¹⁷ to 10²¹ per cm³ that give the coefficient the carriers' own sign, and leave the Fermi level within 0.5 eV of the gap.", "Doping only moves the Fermi level in the static crystal's bands, which is crude at 10²¹ per cm³. Phonon drag and polarons are left out, and whether the crystal can be so doped or so heated isn't calculated."], "caution": "Some of these results are doubtful; see the notes after them.", "values": {"net_doping_per_cm3": [1e+18, 1e+19, 1e+20, 1e+21], "seebeck_coefficient_microvolt_per_K": {"300 K": [-471, -280, -122, -33], "600 K": [-558, -385, -201, -62], "900 K": [-207, -409, -250, -86]}, "seebeck_coefficient_with_scattering_by_density_of_states_microvolt_per_K": {"300 K": [-378, -194, -58, -11], "600 K": [-455, -301, -131, -25], "900 K": [9, -305, -182, -43]}, "seebeck_coefficient_by_axis_microvolt_per_K": {"a": {"300 K": [-471, -280, -123, -33], "600 K": [-551, -386, -203, -63], "900 K": [-145, -402, -252, -88]}, "c": {"300 K": [-472, -281, -120, -33], "600 K": [-572, -383, -199, -59], "900 K": [-386, -424, -247, -82]}}, "conductivity_over_relaxation_time_1e18_per_ohm_m_s": {"300 K": [0.081, 0.81, 7.7, 55], "600 K": [0.075, 0.72, 6.8, 52], "900 K": [0.24, 0.68, 6.2, 49]}, "conductivity_over_relaxation_time_by_axis_1e18_per_ohm_m_s": {"a": {"300 K": [0.082, 0.81, 7.7, 56], "600 K": [0.076, 0.73, 6.9, 54], "900 K": [0.27, 0.7, 6.3, 50]}, "c": {"300 K": [0.081, 0.81, 7.7, 53], "600 K": [0.073, 0.71, 6.7, 50], "900 K": [0.19, 0.65, 6.0, 46]}}, "undoped_seebeck_coefficient_microvolt_per_K": {"300 K": -138, "600 K": -112, "900 K": -102}, "undoped_seebeck_coefficient_with_scattering_by_density_of_states_microvolt_per_K": {"300 K": 49, "600 K": 125, "900 K": 101}, "undoped_seebeck_coefficient_by_axis_microvolt_per_K": {"a": {"300 K": 61, "600 K": -7, "900 K": -35}, "c": {"300 K": -882, "600 K": -479, "900 K": -322}}, "undoped_conductivity_over_relaxation_time_1e18_per_ohm_m_s": {"300 K": 2.1e-05, "600 K": 0.019, "900 K": 0.23}, "undoped_conductivity_over_relaxation_time_by_axis_1e18_per_ohm_m_s": {"a": {"300 K": 2.5e-05, "600 K": 0.022, "900 K": 0.26}, "c": {"300 K": 1.3e-05, "600 K": 0.012, "900 K": 0.16}}, "undoped_carriers_of_each_sign_per_cm3": {"300 K": 140000000000000.0, "600 K": 1.4e+17, "900 K": 2e+18}, "fermi_level_above_the_conduction_band_bottom_eV": {"300 K": [-0.07, 0.0, 0.09, 0.32], "600 K": [-0.2, -0.08, 0.05, 0.31], "900 K": [-0.3, -0.19, 0.0, 0.29]}, "conductivity_mass_in_electron_masses": {"300 K": [0.35, 0.35, 0.37, 0.51], "600 K": [0.39, 0.39, 0.41, 0.54], "900 K": [0.44, 0.44, 0.46, 0.58]}, "seebeck_mass_in_electron_masses": {"300 K": [0.84, 0.87, 0.99, 1.1], "600 K": [1.0, 1.0, 1.0, 1.0], "900 K": [1.0, 1.0, 1.1, 1.0]}, "highest_power_factor_over_relaxation_time_1e10_W_per_m_K2_s": {"300 K": 11, "600 K": 31, "900 K": 49}, "doping_at_that_power_factor_per_cm3": {"300 K": 1e+20, "600 K": 2e+20, "900 K": 3e+20}, "seebeck_coefficient_at_that_power_factor_microvolt_per_K": {"300 K": -116, "600 K": -141, "900 K": -158}, "gap_of_these_bands_eV": 0.59}, "structure": {"cell": {"a": 8.443, "c": 7.102}, "sites": [["Tl", "4c", 0, 0.5, 0], ["Cd", "2a", 0, 0, 0], ["Ge", "2b", 0, 0, 0.5], ["Te", "8i", 0.174, 0.174, 0.2753]], "relaxed_in": "r²SCAN+rVV10", "starting_structure": "a measured one from the Crystallography Open Database"}, "ground_state": {"method": "r²SCAN+rVV10", "program": "dft", "energy_above_hull_meV_per_atom": 0, "magnetic_order": "none"}, "notes_on_the_results": {"notes": ["The bands are r²SCAN's, corrected by a fit to HSE06's own levels at 36 k-points. Near the edges the fit misses a point that is left out of it by about 2 meV, on average.", "The bands have a gap of 0.59 eV, against a gap of 0.41 eV in r²SCAN with spin–orbit coupling.", "Within 0.3 eV of their bottom, the conduction bands have minima at a point near k = (0, 0, 0.81) (2 valleys) and at a point near k = (0.5, 0.49, 0.26) (4 valleys, 0.04 eV higher). Here k is in the reciprocal axes of the conventional cell. Valleys with a barrier of under 15 meV between them count as one.", "The undoped crystal's own electrons and holes change the coefficient by 10 μV/K or more up to 10¹⁸ per cm³ at 600 K and up to 10¹⁹ at 900 K, and the second set's often at heavier doping and lower temperature too. Those values hang on the gap, and on giving electrons and holes the same relaxation time.", "The undoped values hang on the gap, and the coefficient above all on the assumption that electrons and holes have the same relaxation time. At 300, 600 and 900 K the two sets disagree even in its sign, so the bands alone don't settle it. At 300 K they hold only for a perfect crystal, since a real one's defects can outnumber so few carriers. At 300 K the coefficient can be tens of μV/K off, since the sums count no state over 18 kT from the Fermi level.", "The remaining notes are on the crystal's structure and ground state.", "In r²SCAN+rVV10, a gap as narrow as this crystal's is often half the real one, or less."]}, "run_times": {"this_property": ["r²SCAN single point, 2 runs (8 atoms): 12 s (32 k-points) and 21 s (192 k-points) on 4 vCPUs (AMD EPYC).", "r²SCAN single point with band energies, 3 runs (8 atoms, 5×5×5 k-mesh): from 16 s (bands at 14 k-points) to 36 s (bands at 60 k-points) on 4 vCPUs (AMD EPYC), summing to 69 s.", "r²SCAN+SOC single point with band energies, 4 runs (8 atoms, 72 k-points): from 10 s (bands at 7 k-points) to 31 s (bands at 94 k-points) on 16 vCPUs (AMD EPYC), summing to 81 s.", "r²SCAN+SOC single point with band energies (8 atoms, 72 k-points, bands at 6 k-points): 30 s on 4 vCPUs (Intel Xeon).", "Gaussian-process model of a hybrid's correction to the bands, 3 runs: 2 s each on 4 vCPUs (AMD EPYC), summing to 6 s.", "HSE06+SOC single point with band energies, 3 runs (8 atoms, 3×3×3 k-mesh, light settings): from 1.7 min (bands at 9 k-points) to 2.9 min (bands at 12 k-points) on 16 vCPUs (AMD EPYC), summing to 6.2 min.", "BoltzTraP2, band interpolation and Boltzmann transport (8 atoms, 10 bands, 174 irreducible k-points): 12 s on 4 vCPUs (AMD EPYC).", "BoltzTraP2, band interpolation and search for valleys (8 atoms, 10 bands, 174 irreducible k-points): 7 s on 4 vCPUs (AMD EPYC).", "Together these used 2.2 vCPU-hours."]}}